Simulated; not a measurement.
{"formula": "Li5CeTe4", "space_group": "Immm", "property": "band gap", "method": {"name": "HSE06, without phonons or spin–orbit coupling", "program": "dft", "known_error": "We have no test on such magnets, and in our tests on 44 magnetic insulators of 3d metals HSE06 missed the measured gap by 0.7 eV on average."}, "notes": ["Whether the gap is direct is judged in the zone of the magnetic cell, which is twice as large as the crystal's primitive cell and folds its bands.", "Spin–orbit coupling, which is left out, splits a partly filled f shell, and may change this gap markedly.", "The remaining notes are on the crystal's structure and ground state.", "r²SCAN leaves the 4f electron of trivalent Ce at the Fermi level, which can make an insulator a metal. A partly filled 4f shell has several states in r²SCAN, and a calculation can end in one that is up to 0.1 eV per atom above the lowest.", "r²SCAN+rVV10 can choose the wrong magnetic order, or give one to a crystal that really has none."], "values": {"band_gap_eV": 2.23, "gap_type": "direct", "least_direct_gap_eV": 2.23, "band_gap_with_spin_orbit_eV": null}, "structure": {"cell": {"a": 4.484, "b": 8.185, "c": 14.897}, "sites": [["Li", "2a", 0, 0, 0], ["Li", "8l", 0, 0.2007, 0.3181], ["Ce", "2d", 0.5, 0, 0.5], ["Te", "4h", 0, 0.2698, 0.5], ["Te", "4j", 0.5, 0, 0.2809]], "relaxed_in": "r²SCAN+rVV10", "starting_structure": "a calculated one from the Alexandria database"}, "ground_state": {"method": "r²SCAN+rVV10", "program": "dft", "energy_above_hull_meV_per_atom": 49, "band_gap_eV": 1.04, "band_gap_with_spin_orbit_eV": 0.99, "magnetic_order": "antiferromagnetic"}, "notes_on_the_results": {"notes": ["HSE06 with spin–orbit coupling isn't set up here for magnets. The change that the coupling makes in r²SCAN+rVV10 would leave a gap of 2.18 eV, but what it does to this partly filled shell there needn't hold in HSE06."]}, "run_times": {"this_property": ["HSE06 single point with band energies (20 atoms, 20 k-points, bands at 5 k-points, spin-polarised): 8.9 min on 32 vCPUs (Intel Xeon)."]}}